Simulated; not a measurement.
{"formula": "CoP3", "space_group": "Im-3", "property": "the elastic constants, and the bulk, shear and Young's moduli", "method": {"name": "small strains, starting from the crystal as relaxed in BLYP", "program": "our DFT code", "run_in": "BLYP", "as_run": ["Our DFT code strained the relaxed crystal, in BLYP."], "in_general": "The cell is strained slightly along each independent direction, its atoms are relaxed, and the elastic constants are read from the stresses, in the ground state's own method and magnetic order. The moduli are Hill's means for a dense polycrystal at 0 K. They say how a perfect crystal gives at first, and nothing of when it yields or breaks. Our DFT code, VASP or ABINIT gives the forces and stresses, and our own scripts fit the constants to them. Outside our DFT code they also relax the atoms, and they correct VASP's stress for its cutoff."}, "notes": ["Our DFT code strained the relaxed crystal, in BLYP."], "structure": {"cell": {"a": 7.882}, "sites": [["Co", "8c", 0.25, 0.25, 0.25], ["P", "24g", 0, 0.1445, 0.3479]], "relaxed_in": "BLYP", "starting_structure": "a measured one from the Crystallography Open Database"}, "values": {"bulk_modulus_in_GPa": 122, "shear_modulus_in_GPa": 108, "Young's_modulus_in_GPa": 250}, "notes_on_the_results": {"notes": ["Elastic constants in GPa (atoms relaxed under strains of about 2%): C₁₁ = 274, C₁₂ = 45.8, C₄₄ = 104.", "A polycrystal, by Hill's mean: bulk modulus 122 GPa, shear modulus 108 GPa, Young's modulus 250 GPa, Poisson's ratio 0.16."]}, "run_times": {"this_calculation": ["Our DFT code, BLYP relaxation in a fixed cell for the elastic constants, 2 runs (16 atoms, 10×10×10 k-mesh): 98 s (4 steps) and 1.8 min (5 steps) on 16 vCPUs (Intel Xeon)."]}}